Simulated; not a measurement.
{"title": "On amorphous ZrF₄, one Zr atom takes 2 NMe₂ in exchange for the surface's halide", "sort": "ligand exchange", "process": "A model of a step in thermal atomic layer etching. Materials and reagents are varied systematically, so this pair needn't be a known or workable etch.", "surface": "amorphous ZrF₄. The reacting atom is one of the top Zr atoms, chosen for its low coordination. It starts with 6 F as neighbours, of which 1 F is terminal.", "notation": "Each energy is that of its equation's right side less the left, so it's negative where energy is released. What isn't in square brackets is a gas. NMe₂ is dimethylamide.", "series": [{"series": "On fluorides and fluorinated surfaces, a metal atom takes 2 NMe₂ in exchange for the surface's halide", "what_changes": "the surface", "here": "amorphous ZrF₄"}, {"series": "On surfaces of ZrF₄, a metal atom takes 2 NMe₂ in exchange for the surface's halide", "what_changes": "the face or the site", "here": "amorphous ZrF₄"}, {"series": "On amorphous ZrF₄, one Zr atom takes 2 of an anionic ligand in exchange for the surface's halide", "what_changes": "the ligand", "here": "NMe₂"}, {"series": "On amorphous ZrF₄, one Zr atom takes one NMe₂ after another", "what_changes": "their number", "here": 2}], "method": {"slab": "The slab is the lowest of 16 melts that were quenched within about 25 ps by the learned potential PET-MAD with D3(BJ). Both its sides were relaxed in r²SCAN+rVV10 before its lowest atoms were held. For this record DFT relaxed all but the 29 held atoms of the slab's 105 (Zr₂₁F₈₄), in a periodic cell of 11.80 by 11.80 Å at 90° (1.39 nm²) that is 32.5 Å high.", "dft": "Plane-wave PAW DFT in our DFT code, with a cutoff of 570 eV (around which the plane waves fade out), the Γ point alone, Gaussian smearing of 0.02 eV and a dipole correction. Each gas is one molecule in a box, at the same cutoff. Structures were converged on r²SCAN+rVV10's own forces, to 0.03 eV/Å unless a doubt says otherwise, by our optimiser, in which a learned potential only chooses the next point. Each energy is then a single point with a search for lower electronic states, magnetic ones included. The values in HSE06-D3(BJ), rev-vdW-DF2, RPBE and ωB97M-V are such single points on r²SCAN+rVV10's structures, and not those methods' own minima or saddles. RPBE has no dispersion term, so can put a state that dispersion binds, as it does a large adsorbed molecule, far too high.", "search": "Each changed surface was searched with the potential PET-MAD-S 1.6, learned from r²SCAN without spin, with D3(BJ) added, in 144 to 480 relaxations from random starts, short hot dynamics, ligands placed anew and hops of anions. Only forms in which every ligand is whole and bonded to the reacting atom, and no other metal atom has moved by over 1.6 Å, were counted. Those counts include a deeper search, from new starts and with more moves of anions, for the surface with 2 NMe₂ on its Zr atom and 2 F fewer and the surface without its Zr atom and 4 F. Molecules' shapes and spins were searched with the learned potential OrbMol-v2. DFT relaxed the lowest one or few of each, and its own lowest is given. A lower form may exist."}, "known_errors": ["This sort missed our check against the temperatures at which chlorosilanes and TiCl₄ begin to etch fluoride powders, which tests only an order. Over 17 cases, the energy of an atom's whole removal from one flat face in r²SCAN+rVV10 put 28 of 38 like pairs (74%) in the measured order, where the mark was 75% and chance gives 50%. Those cases rest on seven slabs, and no other ligand or sort of surface was tested.", "Those repeats were made without any deeper search. On halides, slabs with 1.5 to 2.1 times the atoms changed 12 cases' energies by 0.076 eV on average (2.1% of their mean size), and by at most 0.22. VASP, on the same structures and where it found the same total moments, changed 26 cases' energies by 0.035 eV on average (1.3% of their mean size), and by at most 0.18. A finer k-mesh changed 24 cases' energies by 0.007 eV on average (0.2% of their mean size), and by at most 0.08.", "With two or more ligands on the atom, one search alone can miss a far lower form. ", "Molecules and crystals passed our check of the changes between like cases, against measured or tabulated enthalpies, which include the vibrations that these energies lack. r²SCAN+rVV10's mean errors, with their shares of the enthalpies' mean size, were 0.17 eV (5%) for 19 sublimations of halides, 0.10 eV (9%) for 13 gaseous dimers and adducts, 0.31 eV (33%) for 9 gas reactions that each exchange two to four F for Cl (half of it from InF₃ alone) and 0.33 eV (35%) for 4 reactions that form gaseous acetylacetonates. In the first two groups its values mostly lie above the enthalpies. On r²SCAN+rVV10's structures the four shares were 4, 8, 50 and 52% in HSE06-D3(BJ); 11, 10, 39 and 46% in rev-vdW-DF2; 43, 42, 41 and 53% in RPBE; 4, 5, 35 and 24% in ωB97M-V.", "Energies are electronic ones, extrapolated to no smearing, with no zero-point, thermal or entropy terms and no spin–orbit coupling. They hold for this slab and coverage, and the slab's size wasn't varied for this case.", "These are differences between minima. No barrier was calculated, nor any decomposition of the ligands, and each gas is the one written molecule, though some would condense or form larger ones."], "doubts": ["An amorphous surface has many unlike sites, and this is one site of one small model."], "values": [{"quantity": "energy to take up the last ligand from its acid", "definition": "[the surface with 1 NMe₂ on its Zr atom and 1 F fewer] + HNMe₂ → [the surface with 2 NMe₂ on its Zr atom and 2 F fewer] + HF", "eV": {"r²SCAN+rVV10": 1.15, "HSE06-D3(BJ)": 1.05, "rev-vdW-DF2": 1.14, "RPBE": 1.96, "ωB97M-V": 1.16}, "agreement": "The 4 methods with dispersion agree on the sign, and span 0.11 eV, or 10% of r²SCAN+rVV10's value. RPBE, without dispersion, has the same sign as r²SCAN+rVV10."}, {"quantity": "energy for the atom to leave with its ligands", "definition": "[the surface with 2 NMe₂ on its Zr atom and 2 F fewer] → [the surface without its Zr atom and 4 F] + ZrF₂(NMe₂)₂", "eV": {"r²SCAN+rVV10": 3.39, "HSE06-D3(BJ)": 3.21, "rev-vdW-DF2": 2.75, "ωB97M-V": 3.41}}, {"quantity": "energy for the atom to leave as its plain halide", "definition": "[the starting surface] → [the surface without its Zr atom and 4 F] + ZrF₄", "eV": {"r²SCAN+rVV10": 2.97, "HSE06-D3(BJ)": 2.73, "rev-vdW-DF2": 2.39, "ωB97M-V": 2.97}}, {"quantity": "energy of the whole removal from this site", "definition": "[the starting surface] + 2 HNMe₂ → [the surface without its Zr atom and 4 F] + ZrF₂(NMe₂)₂ + 2 HF", "eV": {"r²SCAN+rVV10": 5.29, "HSE06-D3(BJ)": 4.92, "rev-vdW-DF2": 4.61, "ωB97M-V": 5.32}}, {"quantity": "energy to take up the last ligand from another reagent", "definition": "[the surface with 1 NMe₂ on its Zr atom and 1 F fewer] + Ga(NMe₂)₃ → [the surface with 2 NMe₂ on its Zr atom and 2 F fewer] + GaF(NMe₂)₂", "eV": {"r²SCAN+rVV10": 0.42, "HSE06-D3(BJ)": 0.37, "rev-vdW-DF2": 0.45, "RPBE": 1.05, "ωB97M-V": 0.46}, "agreement": "The 4 methods with dispersion agree on the sign, and span 0.09 eV, or 21% of r²SCAN+rVV10's value. RPBE, without dispersion, has the same sign as r²SCAN+rVV10."}, {"quantity": "energy of the whole removal from this site by that reagent", "definition": "[the starting surface] + 2 Ga(NMe₂)₃ → [the surface without its Zr atom and 4 F] + ZrF₂(NMe₂)₂ + 2 GaF(NMe₂)₂", "eV": {"HSE06-D3(BJ)": 3.55, "rev-vdW-DF2": 3.23, "RPBE": 2.0, "ωB97M-V": 3.92}}], "notes": ["In the search for the surface with 2 NMe₂ on its Zr atom and 2 F fewer, the learned potential met a form 0.56 eV below its own lowest, in which a ligand broke up or bonded to another atom than a metal's, and which DFT didn't calculate. That form was passed over, so the state may be metastable."], "states": {"about": "All of these are r²SCAN+rVV10's, unless a key names another method. An atom's number is its place in the cell, and a bonded neighbour is any atom within about 1.3 times the sum of the covalent radii. A slab's gap and edges are those of the whole thin slab at its k-points, surface states and underside included, so they aren't the material's own. Where a molecule has no bound empty level, its LUMO is a state of its box. The dipole is the whole cell's, and is positive where its positive end is on top. Numbers differ from state to state. Positions are those of the reacting atom, its ligands and their bonded neighbours, or of the atoms around a vacancy, with the vacuum along +z.", "each": [{"state": "the starting surface", "formula": "Zr₂₁F₈₄", "bonded_neighbours_Å": {"Zr91": "F26 1.87, F61 2.02, F31 2.03, F56 2.04, F35 2.05, F71 2.12"}, "bonds_that_tie_it_to_the_surface_Å": {"Zr91": [2.02, 2.03, 2.04, 2.05, 2.12]}, "bader_charges_e": {"Zr91": 2.89}, "gap_eV": {"r²SCAN+rVV10": 5.57, "HSE06-D3(BJ)": 7.06}, "band_edges_from_the_vacuum_eV": {"r²SCAN+rVV10": {"highest_filled": -10.66, "lowest_empty": -5.09}, "HSE06-D3(BJ)": {"highest_filled": -11.84, "lowest_empty": -4.78}}, "dipole_e_Å": -0.31, "positions_Å": "F26 0.28 5.49 17.56; F31 -1.58 5.10 15.17; F35 2.39 5.20 15.39; F56 0.40 7.38 15.39; F61 0.55 3.36 15.47; F71 0.56 5.50 13.59; Zr91 0.37 5.36 15.69"}, {"state": "the surface with 1 NMe₂ on its Zr atom and 1 F fewer", "formula": "Zr₂₁C₂H₆NF₈₃", "other_starts_relaxed_by_dft_lie_higher_by_eV": [0.0, 0.4, 0.47], "bonded_neighbours_Å": {"Zr90": "N105 1.98, F60 2.03, F55 2.07, F34 2.07, F30 2.08, F70 2.15"}, "bonds_that_tie_it_to_the_surface_Å": {"Zr90": [2.03, 2.07, 2.07, 2.08, 2.15]}, "ligands'_bonds_to_metal_atoms_Å": ["NMe₂: N105–Zr90 1.98"], "rise_from_its_starting_place_Å": 0.01, "bader_charges_e": {"Zr90": 2.73, "N105": -1.25, "sum over the ligands": -0.39}, "gap_eV": {"r²SCAN+rVV10": 2.46, "HSE06-D3(BJ)": 3.42}, "dipole_e_Å": 0.41}, {"state": "the surface with 2 NMe₂ on its Zr atom and 2 F fewer", "formula": "Zr₂₁C₄H₁₂N₂F₈₂", "other_starts_relaxed_by_dft_lie_higher_by_eV": [0.31, 0.31, 0.63], "bonded_neighbours_Å": {"Zr89": "N104 2.00, N113 2.21, F34 2.08, F30 2.08, F69 2.17, F26 2.24, F55 2.69, C106 2.84"}, "bonds_that_tie_it_to_the_surface_Å": {"Zr89": [2.08, 2.08, 2.17, 2.24, 2.69]}, "ligands'_bonds_to_metal_atoms_Å": ["NMe₂: N104–Zr89 2.00", "NMe₂: N113–Zr89 2.21, N113–Zr103 2.36"], "rise_from_its_starting_place_Å": -0.08, "bader_charges_e": {"Zr89": 2.66, "N104": -1.22, "N113": -1.24, "sum over the ligands": -0.89}, "gap_eV": {"r²SCAN+rVV10": 2.06, "HSE06-D3(BJ)": 3.02}, "band_edges_from_the_vacuum_eV": {"r²SCAN+rVV10": {"highest_filled": -6.03, "lowest_empty": -3.97}, "HSE06-D3(BJ)": {"highest_filled": -6.67, "lowest_empty": -3.65}}, "dipole_e_Å": 0.53, "positions_Å": "F26 0.71 3.23 14.10; F30 -1.47 4.60 15.06; F34 2.55 5.27 15.37; F55 0.57 7.53 15.27; F69 0.53 5.68 13.61; Zr89 0.52 4.86 15.61; Zr103 1.44 1.43 14.93; N104 -0.27 5.68 17.25; C105 -1.57 5.73 17.89; C106 0.71 6.53 17.90; H107 -1.98 6.75 17.85; H108 -1.50 5.44 18.95; H109 -2.27 5.06 17.40; H110 0.39 7.58 17.88; H111 1.68 6.49 17.38; H112 0.89 6.22 18.93; N113 0.85 2.94 16.65; C114 1.90 3.12 17.68; C115 -0.37 2.52 17.37; H116 2.86 3.37 17.25; H117 2.03 2.19 18.25; H118 1.61 3.90 18.39; H119 -1.27 2.65 16.76; H120 -0.49 3.12 18.28; H121 -0.31 1.47 17.66"}, {"state": "HNMe₂", "formula": "C₂H₇N", "bonded_neighbours_Å": {"H1": "N2 1.01"}, "bader_charges_e": {"H1": 0.34, "N2": -1.03}}, {"state": "HF", "formula": "HF", "bonded_neighbours_Å": {"H1": "F2 0.92"}, "bader_charges_e": {"H1": 0.72, "F2": -0.72}}, {"state": "the surface without its Zr atom and 4 F", "formula": "Zr₂₀F₈₀", "other_starts_relaxed_by_dft_lie_higher_by_eV": [0.04, 0.15, 0.18, 0.2], "bonded_neighbours_Å": {"F26": "Zr81 1.88", "F67": "Zr86 2.07, Zr82 2.27", "Zr81": "F26 1.88, F5 2.03, F22 2.06, F23 2.13, F55 2.13, F24 2.14, F15 2.39", "Zr82": "8 F at 1.87 to 2.27", "Zr86": "8 F at 2.04 to 2.71", "F34": "Zr90 1.88", "Zr100": "F20 1.88, F30 1.91, F47 2.07, F39 2.08, F45 2.10, F68 2.21", "Zr91": "F40 1.86, F33 2.06, F15 2.08, F19 2.12, F18 2.14, F1 2.26, F58 2.27"}, "gap_eV": {"r²SCAN+rVV10": 5.75, "HSE06-D3(BJ)": 7.24}, "dipole_e_Å": -0.05, "positions_Å": "F26 10.08 4.78 15.34; F34 16.35 15.96 15.55; F67 12.20 6.80 13.77; Zr81 9.21 3.91 13.92; Zr82 11.97 9.03 14.14; Zr86 11.76 6.28 11.81; Zr91 7.92 8.02 14.15; Zr100 13.15 12.91 14.83"}, {"state": "ZrF₂(NMe₂)₂", "formula": "ZrC₄H₁₂N₂F₂", "bonded_neighbours_Å": {"Zr1": "F3 1.93, F2 1.94, N4 2.02, N13 2.03"}, "bader_charges_e": {"Zr1": 2.52, "F2": -0.73, "F3": -0.73, "N4": -1.26, "N13": -1.26}, "homo_lumo_gap_eV": {"r²SCAN+rVV10": 4.43, "HSE06-D3(BJ)": 5.39}, "positions_Å": "Zr1 8.00 9.52 9.78; F2 7.43 11.21 9.02; F3 6.63 8.69 10.85; N4 9.73 9.74 10.80; C5 10.70 10.65 10.21; C6 10.18 9.15 12.04; H7 11.64 10.14 9.98; H8 10.93 11.49 10.89; H9 10.32 11.08 9.28; H10 11.10 8.57 11.90; H11 9.42 8.47 12.44; H12 10.38 9.91 12.80; N13 8.43 8.30 8.22; C14 9.63 7.66 7.73; C15 7.27 8.03 7.40; H16 10.47 7.88 8.38; H17 9.88 7.99 6.72; H18 9.51 6.56 7.70; H19 6.38 8.54 7.80; H20 7.03 6.96 7.35; H21 7.40 8.40 6.37"}, {"state": "ZrF₄", "formula": "ZrF₄", "bonded_neighbours_Å": {"Zr1": "F5 1.90, F3 1.90, F2 1.90, F4 1.90"}, "bader_charges_e": {"Zr1": 2.75, "F5": -0.69}}, {"state": "Ga(NMe₂)₃", "formula": "GaC₆H₁₈N₃", "bonded_neighbours_Å": {"Ga1": "N11 1.81, N20 1.81, N2 1.81"}, "bader_charges_e": {"Ga1": 1.65, "N20": -1.27}}, {"state": "GaF(NMe₂)₂", "formula": "GaC₄H₁₂N₂F", "bonded_neighbours_Å": {"Ga1": "F2 1.76, N3 1.79, N12 1.79"}, "bader_charges_e": {"Ga1": 1.75, "F2": -0.75, "N12": -1.28}}]}, "run_times": ["r²SCAN+rVV10 relaxation in our DFT code, with the learned potential PET-MAD choosing the steps, 19 runs (100 to 121 atoms): 66 to 453 s each on 16 vCPUs (AMD EPYC, Intel Xeon).", "r²SCAN+rVV10 single point in our DFT code, with a search for lower electronic states, 19 runs (100 to 121 atoms): 83 to 688 s each on 16 vCPUs (AMD EPYC, Intel Xeon).", "search for low forms with the learned potential PET-MAD and D3(BJ), 8 runs (100 to 121 atoms): 1,490 to 4,433 s each on 16 vCPUs (AMD EPYC, Intel Xeon).", "rev-vdW-DF2 single point in our DFT code, with a search for lower electronic states, 5 runs (100 to 121 atoms): 84 to 153 s each on 16 vCPUs (AMD EPYC, Intel Xeon, Intel Xeon 6975P-C).", "RPBE single point in our DFT code, with a search for lower electronic states, 5 runs (100 to 121 atoms): 38 to 95 s each on 16 vCPUs (AMD EPYC, Intel Xeon).", "HSE06-D3(BJ) single point in our DFT code, with a search for lower electronic states, 5 runs (100 to 121 atoms): 17 to 23 s each on one H100.", "ωB97M-V single point in our DFT code, with a search for lower electronic states, 5 runs (100 to 121 atoms): 43 to 83 s each on one H100.", "search for a molecule's low forms with the learned potential OrbMol-v2, 6 runs (2 to 28 atoms): 13 to 105 s each on 8 vCPUs (AMD EPYC, Intel Xeon).", "r²SCAN+rVV10 relaxation of a molecule in our DFT code, with the learned potential OrbMol-v2 choosing the steps, 6 runs (2 to 28 atoms): 12 to 55 s each on 16 vCPUs (AMD EPYC).", "r²SCAN+rVV10 single point of a molecule in our DFT code, with a search for lower electronic states, 3 runs (2 to 10 atoms): 32 to 44 s each on 8 vCPUs (AMD EPYC).", "rev-vdW-DF2 single point of a molecule in our DFT code, with a search for lower electronic states, 3 runs (2 to 10 atoms): 18 to 26 s each on 8 vCPUs (AMD EPYC).", "RPBE single point of a molecule in our DFT code, with a search for lower electronic states, 3 runs (2 to 10 atoms): 9 to 13 s each on 8 vCPUs (AMD EPYC).", "HSE06-D3(BJ) single point of a molecule in our DFT code, with a search for lower electronic states, 2 runs (2 to 10 atoms): 19 to 29 s each on 8 vCPUs (AMD EPYC).", "ωB97M-V single point of a molecule in our DFT code, with a search for lower electronic states, 2 runs (2 to 10 atoms): 66 to 83 s each on 8 vCPUs (AMD EPYC).", "r²SCAN+rVV10 single point of a molecule in our DFT code, with a search for lower electronic states, 3 runs (20 to 28 atoms): 36 to 76 s each on 16 vCPUs (AMD EPYC).", "rev-vdW-DF2 single point of a molecule in our DFT code, with a search for lower electronic states, 3 runs (20 to 28 atoms): 24 to 47 s each on 16 vCPUs (AMD EPYC, Intel Xeon).", "RPBE single point of a molecule in our DFT code, with a search for lower electronic states, 3 runs (20 to 28 atoms): 15 to 26 s each on 16 vCPUs (AMD EPYC).", "HSE06-D3(BJ) single point of a molecule in our DFT code, with a search for lower electronic states (21 atoms): 93 s on 16 vCPUs (Intel Xeon).", "ωB97M-V single point of a molecule in our DFT code, with a search for lower electronic states (21 atoms): 150 s on 16 vCPUs (AMD EPYC).", "HSE06-D3(BJ) single point of a molecule in our DFT code, with a search for lower electronic states, 3 runs (5 to 28 atoms): 12 to 15 s each on one H200.", "ωB97M-V single point of a molecule in our DFT code, with a search for lower electronic states, 3 runs (5 to 28 atoms): 14 to 29 s each on one H200."]}